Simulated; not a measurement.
{"formula": "Cs3AlO3", "space_group": "P2_1/c", "property": "band gap under pressure", "method": {"name": "r²SCAN, from cells of slightly less and more volume with the shape and atoms relaxed, at 0 K", "program": "our DFT code", "known_error": "In our tests of r²SCAN on nine mostly stiff crystals without moments, the gap's dE/d ln V was on average 1.0 eV from the measured one and its dE/dP 7 meV per GPa, though a soft crystal's error per GPa can be many times that."}, "notes": ["The remaining notes are on the crystal's structure and ground state.", "The gap in r²SCAN is typically 20 to 30% too narrow, by our tests."], "caution": "Some of these results are doubtful; see the notes after them.", "structure": {"cell": {"a": 7.922, "b": 12.763, "c": 7.209, "beta": 114.61}, "sites": [["Cs", "4e", 0.019, 0.1509, 0.4369], ["Cs", "4e", 0.2258, 0.0625, 0.0144], ["Cs", "4e", 0.4266, 0.6959, 0.6317], ["Al", "4e", 0.3592, 0.5446, 0.0138], ["O", "4e", 0.1731, 0.5994, 0.8032], ["O", "4e", 0.3346, 0.5614, 0.2421], ["O", "4e", 0.4142, 0.0892, 0.4678]], "relaxed_in": "r²SCAN", "starting_structure": "a calculated one from the Materials Project"}, "values": {"gap_slope_with_pressure_meV_per_GPa": null, "gap_slope_with_log_volume_eV": null, "least_direct_gap_slope_with_log_volume_eV": -5.75, "hydrostatic_bulk_modulus_GPa": 22.8}, "ground_state": {"method": "r²SCAN", "program": "our DFT code", "energy_above_hull_meV_per_atom": 0, "band_gap_eV": 2.97, "magnetic_order": "none"}, "notes_on_the_results": {"notes": ["With 2% less and more volume (steps of 0.02 in ln V), and the shape and atoms relaxed, the pressure changes by +0.52 and −0.40 GPa, which is a bulk modulus of 22.8 GPa. Each 1% of volume changes a by 0.07%, b by 0.68% and c by 0.00%, and the angles too.", "The r²SCAN gap changes by +106 meV when squeezed and by −118 meV when stretched. Those make no single slope, as the top of the valence bands moves to another k-point when squeezed. The squeezed side alone gives a dE/d ln V of −5.31 eV and the stretched side −5.91, and neither counts as a result.", "The least direct gap changes by +112 meV when squeezed and by −118 meV when stretched, so its dE/d ln V is −5.75 eV and its dE/dP is 251.7 meV per GPa.", "The remaining notes are on the crystal's structure and ground state.", "An estimate puts this formula's other structure higher. It rests on a stored DFT result in ABINIT's r²SCAN, shifted by a fit to the scale of our DFT code's r²SCAN. Only the shift depends on a structure that a learned potential relaxed."]}, "run_times": {"this_property": ["Our DFT code, r²SCAN relaxation in a fixed cell, 9 runs (28 atoms, 60 k-points): from 19 s (1 step) to 44 s (5 steps) on 16 vCPUs (AMD EPYC), summing to 5.2 min.", "Our DFT code, r²SCAN single point with band energies, 3 runs (28 atoms): from 10 s to 16 s (both of those: 20 k-points, bands at 16 k-points) on 16 vCPUs (AMD EPYC), summing to 39 s.", "Together these used 93 vCPU-minutes."]}}